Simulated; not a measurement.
{"material": "amorphous Ga₀.₉Ti₀.₁O₁.₅₅ on GaN", "family": "amorphous insulators on GaN and silicon carbide", "design": {"channel": "GaN", "host": "Ga", "guest": "Ti", "share": 0.1, "nitrogen": 0}, "what": "one periodic stack of amorphous Ga₀.₉Ti₀.₁O₁.₅₅ and GaN(0001), with two interfaces", "formula": "Ga164Ti5H18N120O85", "method": "Quenched from the melt with the learned potential PET-MAD, and partly relaxed in r²SCAN with the channel's inner planes held. The barriers use this stack's line-up, HSE06 edges for the channel, and dielectric-dependent PBE0 edges for the vibrating glass. The channel is two mirrored halves, whose backs are capped with hydrogen and face each other across a gap.", "check_against_measurements": {"summary": "Barriers for holes were compared with 18 photoemission values from three groups, mostly of simple oxides on GaN. A change of insulator within one group's values was 0.63 eV off, against 1.03 eV for predicting no change, but among the metal oxides alone it was hardly better than predicting no change. Barriers for electrons failed the same check (1.6 eV off, no better than no change), and oxynitrides, the interface's own dipole and the other properties are unchecked.", "properties": {"barrier for holes": {"bar": "missed, with an error in a change of 0.63 eV, where 0.5 was allowed and predicting no change gives 1.03", "least_change_taken_as_resolved": "0.65 eV"}}, "failed": {"barrier for electrons": "an error in a change of 1.63 eV, against a bar of 0.50 and 1.60 for predicting no change"}}, "known_limit": "Against 12 measured cases on GaN and SiC, ten of this method's conduction edges were within about 0.8 eV, as often high as low. MgO's was about 3 eV too low, and that of an oxide of Al and Ti 1.5 eV too high. So a change in the barrier for electrons between insulators was no better than predicting none.", "caveats": ["By our own rule, a cell is partly crystallised if its cations' strongest Bragg peak is over half a perfect crystal's. Glassy ones have 0.15 to 0.4 of it, and some lie between.", "The hybrid's gaps of these glasses can miss those of real films by about 2 eV either way. Silica's is 9.9 eV against a measured 8.9 (Afanas'ev and Stesmans, 2000), and MgO's barriers on GaN are 2.3 eV for holes and 0.1 for electrons, against a measured 1.2 and 2.8 (Supardan and colleagues, 2019)."], "against_photoemission": "This very pair wasn't compared. In the check's Ga₂O₃ on GaN, the insulator's conduction edge over the channel's valence edge is 0.38 eV below one group's measured value, and the barrier for holes is within 0.1 eV of one group's measured value. This design may miss by another amount.", "quench_ps": 13.8, "partly_crystallised": false, "strongest_bragg_peak_of_the_cations": 0.21, "barriers_ev": {"electrons": 0.372, "holes": 1.312}, "r2scan_gap_at_one_k_point_ev": 1.857, "largest_force_left_ev_angstrom": 0.109, "structure_from_learned_potential": {"lattice_angstrom": [[9.567, 5.524, 0.0], [-9.567, 5.524, 0.0], [0.0, 0.0, 47.322]], "sites_fractional": [["Ga", 0.0072, 0.4978, 0.5942], ["Ga", 0.1672, 0.8315, 0.5942], ["Ga", 0.9978, 0.9969, 0.5932], ["Ga", 0.1636, 0.3258, 0.5922], ["Ga", 0.339, 0.6674, 0.5914], ["Ga", 0.336, 0.1643, 0.5933], ["Ga", 0.4936, 0.4916, 0.5929], ["Ga", 0.6692, 0.8336, 0.5902], ["Ga", 0.4999, 0.9959, 0.5943], ["Ga", 0.6646, 0.3275, 0.596], ["Ga", 0.8262, 0.6595, 0.5929], ["Ga", 0.8338, 0.1665, 0.5908], ["N", 0.1696, 0.6676, 0.58], ["N", 0.3328, 0.9963, 0.5802], ["N", 0.1669, 0.1595, 0.5794], ["N", 0.3302, 0.4955, 0.5793], ["N", 0.5019, 0.834, 0.5783], ["N", 0.5012, 0.3306, 0.5792], ["N", 0.6611, 0.6598, 0.5794], ["N", 0.8364, 0.9996, 0.5779], ["N", 0.6638, 0.1627, 0.5796], ["N", 0.8353, 0.4956, 0.5817], ["N", 0.997, 0.8275, 0.5805], ["N", 0.0021, 0.3328, 0.5783], ["Ga", 0.1666, 0.6668, 0.5385], ["Ga", 0.3334, 0.9995, 0.5387], ["Ga", 0.1668, 0.1654, 0.5382], ["Ga", 0.333, 0.4992, 0.538], ["Ga", 0.5001, 0.8343, 0.5376], ["Ga", 0.5006, 0.3328, 0.5384], ["Ga", 0.6658, 0.6652, 0.5379], ["Ga", 0.8344, 0.0005, 0.5374], ["Ga", 0.6657, 0.1663, 0.5385], ["Ga", 0.8334, 0.4984, 0.5392], ["Ga", 0.9998, 0.8327, 0.5387], ["Ga", 0.0006, 0.3337, 0.5377], ["N", 0.0, 0.5, 0.5245], ["N", 0.1667, 0.8333, 0.5245], ["N", 0.0, 0.0, 0.5245], ["N", 0.1667, 0.3333, 0.5245], ["N", 0.3333, 0.6667, 0.5245], ["N", 0.3333, 0.1667, 0.5245], ["N", 0.5, 0.5, 0.5245], ["N", 0.6667, 0.8333, 0.5245], ["N", 0.5, 0.0, 0.5245], ["N", 0.6667, 0.3333, 0.5245], ["N", 0.8333, 0.6667, 0.5245], ["N", 0.8333, 0.1667, 0.5245], ["Ga", 0.0, 0.5, 0.4831], ["Ga", 0.1667, 0.8333, 0.4831], ["Ga", 0.0, 0.0, 0.4831], ["Ga", 0.1667, 0.3333, 0.4831], ["Ga", 0.3333, 0.6667, 0.4831], ["Ga", 0.3333, 0.1667, 0.4831], ["Ga", 0.5, 0.5, 0.4831], ["Ga", 0.6667, 0.8333, 0.4831], ["Ga", 0.5, 0.0, 0.4831], ["Ga", 0.6667, 0.3333, 0.4831], ["Ga", 0.8333, 0.6667, 0.4831], ["Ga", 0.8333, 0.1667, 0.4831], ["N", 0.1667, 0.6667, 0.4696], ["N", 0.3333, 1.0, 0.4696], ["N", 0.1667, 0.1667, 0.4696], ["N", 0.3333, 0.5, 0.4696], ["N", 0.5, 0.8333, 0.4696], ["N", 0.5, 0.3333, 0.4696], ["N", 0.6667, 0.6667, 0.4696], ["N", 0.8333, 1.0, 0.4696], ["N", 0.6667, 0.1667, 0.4696], ["N", 0.8333, 0.5, 0.4696], ["N", 0.0, 0.8333, 0.4696], ["N", 1.0, 0.3333, 0.4696], ["Ga", 0.1667, 0.6667, 0.4283], ["Ga", 0.3333, 1.0, 0.4283], ["Ga", 0.1667, 0.1667, 0.4283], ["Ga", 0.3333, 0.5, 0.4283], ["Ga", 0.5, 0.8333, 0.4283], ["Ga", 0.5, 0.3333, 0.4283], ["Ga", 0.6667, 0.6667, 0.4283], ["Ga", 0.8333, 1.0, 0.4283], ["Ga", 0.6667, 0.1667, 0.4283], ["Ga", 0.8333, 0.5, 0.4283], ["Ga", 0.0, 0.8333, 0.4283], ["Ga", 1.0, 0.3333, 0.4283], ["N", 0.0, 0.5, 0.4147], ["N", 0.1667, 0.8333, 0.4147], ["N", 0.0, 0.0, 0.4147], ["N", 0.1667, 0.3333, 0.4147], ["N", 0.3333, 0.6667, 0.4147], ["N", 0.3333, 0.1667, 0.4147], ["N", 0.5, 0.5, 0.4147], ["N", 0.6667, 0.8333, 0.4147], ["N", 0.5, 0.0, 0.4147], ["N", 0.6667, 0.3333, 0.4147], ["N", 0.8333, 0.6667, 0.4147], ["N", 0.8333, 0.1667, 0.4147], ["Ga", 0.0, 0.5, 0.3734], ["Ga", 0.1667, 0.8333, 0.3734], ["Ga", 0.0, 0.0, 0.3734], ["Ga", 0.1667, 0.3333, 0.3734], ["Ga", 0.3333, 0.6667, 0.3734], ["Ga", 0.3333, 0.1667, 0.3734], ["Ga", 0.5, 0.5, 0.3734], ["Ga", 0.6667, 0.8333, 0.3734], ["Ga", 0.5, 0.0, 0.3734], ["Ga", 0.6667, 0.3333, 0.3734], ["Ga", 0.8333, 0.6667, 0.3734], ["Ga", 0.8333, 0.1667, 0.3734], ["N", 0.1667, 0.6667, 0.3598], ["N", 0.3333, 1.0, 0.3598], ["N", 0.1667, 0.1667, 0.3598], ["N", 0.3333, 0.5, 0.3598], ["N", 0.5, 0.8333, 0.3598], ["N", 0.5, 0.3333, 0.3598], ["N", 0.6667, 0.6667, 0.3598], ["N", 0.8333, 1.0, 0.3598], ["N", 0.6667, 0.1667, 0.3598], ["N", 0.8333, 0.5, 0.3598], ["N", 0.0, 0.8333, 0.3598], ["N", 1.0, 0.3333, 0.3598], ["H", 0.3333, 1.0, 0.3383], ["H", 0.1667, 0.1667, 0.3383], ["H", 0.3333, 0.5, 0.3383], ["H", 0.5, 0.8333, 0.3383], ["H", 0.6667, 0.6667, 0.3383], ["H", 0.6667, 0.1667, 0.3383], ["H", 0.8333, 0.5, 0.3383], ["H", 0.0, 0.8333, 0.3383], ["H", 1.0, 0.3333, 0.3383], ["Ga", 0.0023, 0.4995, 0.9986], ["Ga", 0.1676, 0.8309, 0.0008], ["Ga", 0.9985, 0.9986, 0.0011], ["Ga", 0.1654, 0.3315, 0.001], ["Ga", 0.3325, 0.6612, 0.0014], ["Ga", 0.3348, 0.1622, 0.9994], ["Ga", 0.4939, 0.4912, 0.9985], ["Ga", 0.6624, 0.8277, 0.9989], ["Ga", 0.4997, 0.9958, 0.0019], ["Ga", 0.6661, 0.3273, 0.0], ["Ga", 0.8347, 0.6612, 0.9989], ["Ga", 0.83, 0.1651, 0.0014], ["N", 0.1681, 0.6654, 0.0141], ["N", 0.334, 0.9976, 0.0145], ["N", 0.1676, 0.1638, 0.013], ["N", 0.332, 0.4937, 0.0145], ["N", 0.5006, 0.8295, 0.0141], ["N", 0.5004, 0.3298, 0.0134], ["N", 0.6647, 0.6606, 0.0115], ["N", 0.8286, 0.9954, 0.0136], ["N", 0.6649, 0.163, 0.0146], ["N", 0.8327, 0.496, 0.0128], ["N", 0.9985, 0.8306, 0.0132], ["N", 0.9986, 0.3317, 0.0138], ["Ga", 0.1669, 0.6664, 0.0549], ["Ga", 0.3335, 0.0001, 0.0552], ["Ga", 0.1674, 0.1665, 0.0546], ["Ga", 0.3336, 0.4991, 0.0551], ["Ga", 0.5005, 0.8328, 0.0551], ["Ga", 0.5001, 0.3331, 0.0544], ["Ga", 0.6662, 0.6656, 0.0538], ["Ga", 0.8322, 0.9991, 0.0548], ["Ga", 0.6665, 0.1666, 0.0554], ["Ga", 0.8335, 0.4996, 0.0543], ["Ga", 0.9998, 0.8328, 0.0547], ["Ga", 0.0001, 0.3338, 0.0548], ["N", 0.0, 0.5, 0.0684], ["N", 0.1667, 0.8333, 0.0684], ["N", 0.0, 0.0, 0.0684], ["N", 0.1667, 0.3333, 0.0684], ["N", 0.3333, 0.6667, 0.0684], ["N", 0.3333, 0.1667, 0.0684], ["N", 0.5, 0.5, 0.0684], ["N", 0.6667, 0.8333, 0.0684], ["N", 0.5, 0.0, 0.0684], ["N", 0.6667, 0.3333, 0.0684], ["N", 0.8333, 0.6667, 0.0684], ["N", 0.8333, 0.1667, 0.0684], ["Ga", 0.0, 0.5, 0.1098], ["Ga", 0.1667, 0.8333, 0.1098], ["Ga", 0.0, 0.0, 0.1098], ["Ga", 0.1667, 0.3333, 0.1098], ["Ga", 0.3333, 0.6667, 0.1098], ["Ga", 0.3333, 0.1667, 0.1098], ["Ga", 0.5, 0.5, 0.1098], ["Ga", 0.6667, 0.8333, 0.1098], ["Ga", 0.5, 0.0, 0.1098], ["Ga", 0.6667, 0.3333, 0.1098], ["Ga", 0.8333, 0.6667, 0.1098], ["Ga", 0.8333, 0.1667, 0.1098], ["N", 0.1667, 0.6667, 0.1233], ["N", 0.3333, 1.0, 0.1233], ["N", 0.1667, 0.1667, 0.1233], ["N", 0.3333, 0.5, 0.1233], ["N", 0.5, 0.8333, 0.1233], ["N", 0.5, 0.3333, 0.1233], ["N", 0.6667, 0.6667, 0.1233], ["N", 0.8333, 1.0, 0.1233], ["N", 0.6667, 0.1667, 0.1233], ["N", 0.8333, 0.5, 0.1233], ["N", 0.0, 0.8333, 0.1233], ["N", 1.0, 0.3333, 0.1233], ["Ga", 0.1667, 0.6667, 0.1646], ["Ga", 0.3333, 1.0, 0.1646], ["Ga", 0.1667, 0.1667, 0.1646], ["Ga", 0.3333, 0.5, 0.1646], ["Ga", 0.5, 0.8333, 0.1646], ["Ga", 0.5, 0.3333, 0.1646], ["Ga", 0.6667, 0.6667, 0.1646], ["Ga", 0.8333, 1.0, 0.1646], ["Ga", 0.6667, 0.1667, 0.1646], ["Ga", 0.8333, 0.5, 0.1646], ["Ga", 0.0, 0.8333, 0.1646], ["Ga", 1.0, 0.3333, 0.1646], ["N", 0.0, 0.5, 0.1782], ["N", 0.1667, 0.8333, 0.1782], ["N", 0.0, 0.0, 0.1782], ["N", 0.1667, 0.3333, 0.1782], ["N", 0.3333, 0.6667, 0.1782], ["N", 0.3333, 0.1667, 0.1782], ["N", 0.5, 0.5, 0.1782], ["N", 0.6667, 0.8333, 0.1782], ["N", 0.5, 0.0, 0.1782], ["N", 0.6667, 0.3333, 0.1782], ["N", 0.8333, 0.6667, 0.1782], ["N", 0.8333, 0.1667, 0.1782], ["Ga", 0.0, 0.5, 0.2195], ["Ga", 0.1667, 0.8333, 0.2195], ["Ga", 0.0, 0.0, 0.2195], ["Ga", 0.1667, 0.3333, 0.2195], ["Ga", 0.3333, 0.6667, 0.2195], ["Ga", 0.3333, 0.1667, 0.2195], ["Ga", 0.5, 0.5, 0.2195], ["Ga", 0.6667, 0.8333, 0.2195], ["Ga", 0.5, 0.0, 0.2195], ["Ga", 0.6667, 0.3333, 0.2195], ["Ga", 0.8333, 0.6667, 0.2195], ["Ga", 0.8333, 0.1667, 0.2195], ["N", 0.1667, 0.6667, 0.2331], ["N", 0.3333, 1.0, 0.2331], ["N", 0.1667, 0.1667, 0.2331], ["N", 0.3333, 0.5, 0.2331], ["N", 0.5, 0.8333, 0.2331], ["N", 0.5, 0.3333, 0.2331], ["N", 0.6667, 0.6667, 0.2331], ["N", 0.8333, 1.0, 0.2331], ["N", 0.6667, 0.1667, 0.2331], ["N", 0.8333, 0.5, 0.2331], ["N", 0.0, 0.8333, 0.2331], ["N", 1.0, 0.3333, 0.2331], ["H", 0.3333, 1.0, 0.2546], ["H", 0.1667, 0.1667, 0.2546], ["H", 0.3333, 0.5, 0.2546], ["H", 0.5, 0.8333, 0.2546], ["H", 0.6667, 0.6667, 0.2546], ["H", 0.6667, 0.1667, 0.2546], ["H", 0.8333, 0.5, 0.2546], ["H", 0.0, 0.8333, 0.2546], ["H", 1.0, 0.3333, 0.2546], ["Ti", 0.6054, 0.6998, 0.7116], ["O", 0.5182, 0.1777, 0.8073], ["Ga", 0.4139, 0.9016, 0.7614], ["O", 0.7916, 0.1805, 0.7265], ["Ga", 0.6498, 0.2227, 0.7779], ["Ga", 0.2156, 0.5936, 0.6528], ["O", 0.619, 0.1987, 0.6841], ["O", 0.3801, 0.5718, 0.718], ["O", 0.0386, 0.8199, 0.6824], ["O", 0.668, 0.501, 0.6824], ["O", 0.8692, 0.9754, 0.7511], ["O", 0.672, 0.0147, 0.9156], ["O", 0.494, 0.7368, 0.8156], ["Ga", 0.9714, 0.8128, 0.6465], ["O", 0.7235, 0.6967, 0.8163], ["O", 0.0855, 0.3206, 0.7294], ["Ga", 0.4045, 0.3885, 0.8861], ["O", 0.2963, 0.2799, 0.6886], ["O", 0.2547, 0.498, 0.8168], ["Ga", 0.6475, 0.2472, 0.8366], ["O", 0.114, 0.5757, 0.7232], ["Ga", 0.9488, 0.5891, 0.9363], ["O", 0.5986, 0.0403, 0.7665], ["Ga", 0.7607, 0.1478, 0.6877], ["O", 0.2837, 0.9276, 0.7822], ["Ga", 0.8895, 0.1879, 0.8218], ["O", 0.3512, 0.7089, 0.7639], ["O", 0.8956, 0.3521, 0.6793], ["Ti", 0.3362, 0.9781, 0.941], ["O", 0.1609, 0.261, 0.8548], ["O", 0.0293, 0.5332, 0.9615], ["O", 0.9108, 0.8503, 0.912], ["Ti", 0.2486, 0.6651, 0.8991], ["O", 0.9753, 0.1654, 0.9098], ["O", 0.2558, 0.9986, 0.9072], ["O", 0.264, 0.1756, 0.8164], ["O", 0.1941, 0.8647, 0.9626], ["O", 0.0814, 0.7036, 0.9076], ["O", 0.8565, 0.6814, 0.9591], ["O", 0.9523, 0.7335, 0.746], ["O", 0.4747, 0.4692, 0.6325], ["O", 0.1364, 0.9939, 0.7295], ["O", 0.7811, 0.2634, 0.8096], ["Ga", 0.6595, 0.1407, 0.9413], ["Ga", 0.5083, 0.3079, 0.9421], ["O", 0.4559, 0.4391, 0.9603], ["O", 0.7903, 0.7937, 0.7028], ["Ga", 0.2231, 0.868, 0.6718], ["O", 0.037, 0.939, 0.8658], ["O", 0.2847, 0.7424, 0.6784], ["Ga", 0.7217, 0.4822, 0.8909], ["O", 0.3703, 0.647, 0.9645], ["Ga", 0.7904, 0.5541, 0.7435], ["Ga", 0.3214, 0.4751, 0.9419], ["Ga", 0.3151, 0.3047, 0.649], ["O", 0.4697, 0.5207, 0.8566], ["Ga", 0.5014, 0.1462, 0.652], ["Ti", 0.0812, 0.3011, 0.8854], ["O", 0.6638, 0.816, 0.958], ["Ga", 0.5261, 0.833, 0.6509], ["O", 0.7625, 0.652, 0.8737], ["Ga", 0.7295, 0.0084, 0.7423], ["O", 0.8865, 0.2019, 0.8607], ["O", 0.0532, 0.9446, 0.7929], ["O", 0.6277, 0.5702, 0.7393], ["O", 0.3648, 0.8394, 0.9207], ["Ga", 0.2011, 0.1077, 0.8536], ["Ga", 0.9632, 0.8547, 0.7157], ["Ga", 0.0807, 0.8633, 0.8978], ["Ga", 0.965, 0.3825, 0.7189], ["O", 0.3408, 0.0492, 0.6807], ["O", 0.5894, 0.8364, 0.729], ["Ga", 0.4225, 0.0874, 0.8817], ["O", 0.8284, 0.4453, 0.7208], ["O", 0.8589, 0.1718, 0.6286], ["Ga", 0.6315, 0.5862, 0.6542], ["Ga", 0.5016, 0.3983, 0.7566], ["O", 0.371, 0.6869, 0.6303], ["Ga", 0.9871, 0.1769, 0.9476], ["O", 0.6702, 0.3968, 0.7694], ["O", 0.9666, 0.9669, 0.6327], ["O", 0.8039, 0.0028, 0.8081], ["O", 0.7201, 0.8953, 0.8627], ["O", 0.8286, 0.176, 0.962], ["O", 0.3588, 0.1491, 0.9607], ["Ga", 0.6832, 0.8344, 0.8231], ["Ga", 0.011, 0.3052, 0.653], ["O", 0.1789, 0.4407, 0.6734], ["Ga", 0.8454, 0.8449, 0.8755], ["O", 0.2971, 0.9933, 0.8491], ["O", 0.4813, 0.9805, 0.6339], ["Ga", 0.2355, 0.3947, 0.7067], ["O", 0.3217, 0.8661, 0.7281], ["O", 0.8054, 0.665, 0.633], ["O", 0.0556, 0.4876, 0.6314], ["O", 0.5086, 0.9846, 0.9623], ["O", 0.6547, 0.3001, 0.9612], ["O", 0.0397, 0.2188, 0.799], ["Ga", 0.6487, 0.5625, 0.8419], ["Ga", 0.7434, 0.3906, 0.6833], ["Ga", 0.9586, 0.0314, 0.784], ["O", 0.6468, 0.3072, 0.6339], ["O", 0.3183, 0.7128, 0.8648], ["O", 0.594, 0.1115, 0.8641], ["O", 0.4066, 0.2271, 0.7412], ["O", 0.392, 0.436, 0.7819], ["O", 0.6704, 0.4098, 0.8526], ["Ga", 0.2273, 0.3184, 0.8106], ["O", 0.139, 0.8214, 0.6338], ["Ga", 0.378, 0.6164, 0.8442], ["O", 0.9709, 0.0074, 0.9621], ["Ga", 0.7252, 0.0613, 0.8793], ["Ti", 0.2901, 0.6869, 0.7212], ["Ga", 0.8277, 0.0077, 0.6486], ["Ga", 0.3306, 0.0517, 0.8117], ["Ga", 0.4923, 0.7975, 0.9393], ["O", 0.2574, 0.3524, 0.9088], ["O", 0.1526, 0.3296, 0.9616], ["O", 0.6775, 0.8539, 0.6284], ["O", 0.9324, 0.1391, 0.6766], ["Ga", 0.1161, 0.8901, 0.7632], ["O", 0.5542, 0.6834, 0.6728], ["O", 0.6671, 0.9675, 0.6736], ["Ga", 0.3848, 0.5997, 0.7865], ["O", 0.554, 0.4265, 0.9098], ["O", 0.5131, 0.1514, 0.9186], ["O", 0.8253, 0.4488, 0.9138], ["Ga", 0.8358, 0.8324, 0.9468], ["O", 0.3918, 0.6279, 0.9141], ["O", 0.3508, 0.1718, 0.6327], ["O", 0.1612, 0.293, 0.6306], ["O", 0.3751, 0.2233, 0.872], ["Ga", 0.303, 0.1352, 0.7107], ["O", 0.1161, 0.476, 0.8931]]}, "structure_after_r2scan": {"lattice_angstrom": [[9.567, 5.524, 0.0], [-9.567, 5.524, 0.0], [0.0, 0.0, 47.322]], "sites_fractional": [["Ga", 0.0057, 0.5011, 0.5939], ["Ga", 0.1653, 0.8345, 0.5949], ["Ga", 0.9966, 0.0, 0.5928], ["Ga", 0.163, 0.3295, 0.5922], ["Ga", 0.3371, 0.6704, 0.5922], ["Ga", 0.3347, 0.1674, 0.5933], ["Ga", 0.4942, 0.4951, 0.5925], ["Ga", 0.6686, 0.8367, 0.59], ["Ga", 0.4991, 0.9994, 0.5941], ["Ga", 0.6635, 0.33, 0.5956], ["Ga", 0.8259, 0.6629, 0.5931], ["Ga", 0.8334, 0.1699, 0.5906], ["N", 0.1689, 0.6712, 0.5802], ["N", 0.3313, 0.9988, 0.5805], ["N", 0.166, 0.163, 0.5794], ["N", 0.3302, 0.4996, 0.5795], ["N", 0.5004, 0.836, 0.5786], ["N", 0.5, 0.3332, 0.579], ["N", 0.6613, 0.6634, 0.5793], ["N", 0.8355, 0.0027, 0.5777], ["N", 0.6633, 0.1654, 0.5794], ["N", 0.8341, 0.4986, 0.5816], ["N", 0.9964, 0.8305, 0.5805], ["N", 0.0019, 0.3362, 0.5782], ["Ga", 0.1667, 0.6675, 0.5386], ["Ga", 0.333, 0.9997, 0.5388], ["Ga", 0.1668, 0.1659, 0.5382], ["Ga", 0.333, 0.5, 0.5381], ["Ga", 0.4997, 0.8344, 0.5377], ["Ga", 0.5004, 0.3331, 0.5383], ["Ga", 0.6658, 0.6656, 0.5379], ["Ga", 0.8344, 0.0009, 0.5373], ["Ga", 0.6655, 0.1665, 0.5384], ["Ga", 0.8332, 0.499, 0.5392], ["Ga", 0.9999, 0.833, 0.5387], ["Ga", 0.0007, 0.3342, 0.5376], ["N", 0.0, 0.5, 0.5245], ["N", 0.1667, 0.8333, 0.5245], ["N", 0.0, 0.0, 0.5245], ["N", 0.1667, 0.3333, 0.5245], ["N", 0.3333, 0.6667, 0.5245], ["N", 0.3333, 0.1667, 0.5245], ["N", 0.5, 0.5, 0.5245], ["N", 0.6667, 0.8333, 0.5245], ["N", 0.5, 0.0, 0.5245], ["N", 0.6667, 0.3333, 0.5245], ["N", 0.8333, 0.6667, 0.5245], ["N", 0.8333, 0.1667, 0.5245], ["Ga", 0.0, 0.5, 0.4831], ["Ga", 0.1667, 0.8333, 0.4831], ["Ga", 0.0, 0.0, 0.4831], ["Ga", 0.1667, 0.3333, 0.4831], ["Ga", 0.3333, 0.6667, 0.4831], ["Ga", 0.3333, 0.1667, 0.4831], ["Ga", 0.5, 0.5, 0.4831], ["Ga", 0.6667, 0.8333, 0.4831], ["Ga", 0.5, 0.0, 0.4831], ["Ga", 0.6667, 0.3333, 0.4831], ["Ga", 0.8333, 0.6667, 0.4831], ["Ga", 0.8333, 0.1667, 0.4831], ["N", 0.1667, 0.6667, 0.4696], ["N", 0.3333, 1.0, 0.4696], ["N", 0.1667, 0.1667, 0.4696], ["N", 0.3333, 0.5, 0.4696], ["N", 0.5, 0.8333, 0.4696], ["N", 0.5, 0.3333, 0.4696], ["N", 0.6667, 0.6667, 0.4696], ["N", 0.8333, 1.0, 0.4696], ["N", 0.6667, 0.1667, 0.4696], ["N", 0.8333, 0.5, 0.4696], ["N", 0.0, 0.8333, 0.4696], ["N", 1.0, 0.3333, 0.4696], ["Ga", 0.1667, 0.6667, 0.4283], ["Ga", 0.3333, 1.0, 0.4283], ["Ga", 0.1667, 0.1667, 0.4283], ["Ga", 0.3333, 0.5, 0.4283], ["Ga", 0.5, 0.8333, 0.4283], ["Ga", 0.5, 0.3333, 0.4283], ["Ga", 0.6667, 0.6667, 0.4283], ["Ga", 0.8333, 1.0, 0.4283], ["Ga", 0.6667, 0.1667, 0.4283], ["Ga", 0.8333, 0.5, 0.4283], ["Ga", 0.0, 0.8333, 0.4283], ["Ga", 1.0, 0.3333, 0.4283], ["N", 0.0, 0.5, 0.4147], ["N", 0.1667, 0.8333, 0.4147], ["N", 0.0, 0.0, 0.4147], ["N", 0.1667, 0.3333, 0.4147], ["N", 0.3333, 0.6667, 0.4147], ["N", 0.3333, 0.1667, 0.4147], ["N", 0.5, 0.5, 0.4147], ["N", 0.6667, 0.8333, 0.4147], ["N", 0.5, 0.0, 0.4147], ["N", 0.6667, 0.3333, 0.4147], ["N", 0.8333, 0.6667, 0.4147], ["N", 0.8333, 0.1667, 0.4147], ["Ga", 0.0, 0.5, 0.3734], ["Ga", 0.1667, 0.8333, 0.3734], ["Ga", 0.0, 0.0, 0.3734], ["Ga", 0.1667, 0.3333, 0.3734], ["Ga", 0.3333, 0.6667, 0.3734], ["Ga", 0.3333, 0.1667, 0.3734], ["Ga", 0.5, 0.5, 0.3734], ["Ga", 0.6667, 0.8333, 0.3734], ["Ga", 0.5, 0.0, 0.3734], ["Ga", 0.6667, 0.3333, 0.3734], ["Ga", 0.8333, 0.6667, 0.3734], ["Ga", 0.8333, 0.1667, 0.3734], ["N", 0.1667, 0.6667, 0.3598], ["N", 0.3333, 1.0, 0.3598], ["N", 0.1667, 0.1667, 0.3598], ["N", 0.3333, 0.5, 0.3598], ["N", 0.5, 0.8333, 0.3598], ["N", 0.5, 0.3333, 0.3598], ["N", 0.6667, 0.6667, 0.3598], ["N", 0.8333, 1.0, 0.3598], ["N", 0.6667, 0.1667, 0.3598], ["N", 0.8333, 0.5, 0.3598], ["N", 0.0, 0.8333, 0.3598], ["N", 1.0, 0.3333, 0.3598], ["H", 0.3333, 1.0, 0.3383], ["H", 0.1667, 0.1667, 0.3383], ["H", 0.3333, 0.5, 0.3383], ["H", 0.5, 0.8333, 0.3383], ["H", 0.6667, 0.6667, 0.3383], ["H", 0.6667, 0.1667, 0.3383], ["H", 0.8333, 0.5, 0.3383], ["H", 0.0, 0.8333, 0.3383], ["H", 1.0, 0.3333, 0.3383], ["Ga", 0.0037, 0.5041, 0.9983], ["Ga", 0.17, 0.8358, 0.0003], ["Ga", 0.0004, 0.0033, 0.0009], ["Ga", 0.1669, 0.3353, 0.0007], ["Ga", 0.3336, 0.6646, 0.0018], ["Ga", 0.3374, 0.1665, 0.9993], ["Ga", 0.4954, 0.4947, 0.9985], ["Ga", 0.6643, 0.832, 0.9989], ["Ga", 0.5021, 0.0004, 0.0014], ["Ga", 0.6683, 0.3321, 0.9999], ["Ga", 0.8368, 0.6661, 0.9986], ["Ga", 0.8321, 0.1692, 0.0011], ["N", 0.1694, 0.6696, 0.0139], ["N", 0.3365, 0.0017, 0.0143], ["N", 0.1697, 0.1677, 0.0128], ["N", 0.3336, 0.4972, 0.0144], ["N", 0.5022, 0.8335, 0.0138], ["N", 0.5024, 0.3338, 0.0134], ["N", 0.6663, 0.6645, 0.0113], ["N", 0.8302, 0.9991, 0.0135], ["N", 0.6669, 0.1672, 0.0144], ["N", 0.8346, 0.5008, 0.0127], ["N", 0.0008, 0.8352, 0.0129], ["N", 0.0005, 0.3361, 0.0136], ["Ga", 0.1667, 0.6669, 0.0548], ["Ga", 0.3337, 0.0004, 0.0551], ["Ga", 0.1677, 0.1671, 0.0546], ["Ga", 0.3336, 0.4993, 0.0552], ["Ga", 0.5008, 0.8336, 0.055], ["Ga", 0.5004, 0.3335, 0.0545], ["Ga", 0.6665, 0.666, 0.0538], ["Ga", 0.8323, 0.9996, 0.0548], ["Ga", 0.6667, 0.167, 0.0553], ["Ga", 0.8337, 0.5002, 0.0542], ["Ga", 0.0, 0.8333, 0.0545], ["Ga", 0.0003, 0.3344, 0.0547], ["N", 0.0, 0.5, 0.0684], ["N", 0.1667, 0.8333, 0.0684], ["N", 0.0, 0.0, 0.0684], ["N", 0.1667, 0.3333, 0.0684], ["N", 0.3333, 0.6667, 0.0684], ["N", 0.3333, 0.1667, 0.0684], ["N", 0.5, 0.5, 0.0684], ["N", 0.6667, 0.8333, 0.0684], ["N", 0.5, 0.0, 0.0684], ["N", 0.6667, 0.3333, 0.0684], ["N", 0.8333, 0.6667, 0.0684], ["N", 0.8333, 0.1667, 0.0684], ["Ga", 0.0, 0.5, 0.1098], ["Ga", 0.1667, 0.8333, 0.1098], ["Ga", 0.0, 0.0, 0.1098], ["Ga", 0.1667, 0.3333, 0.1098], ["Ga", 0.3333, 0.6667, 0.1098], ["Ga", 0.3333, 0.1667, 0.1098], ["Ga", 0.5, 0.5, 0.1098], ["Ga", 0.6667, 0.8333, 0.1098], ["Ga", 0.5, 0.0, 0.1098], ["Ga", 0.6667, 0.3333, 0.1098], ["Ga", 0.8333, 0.6667, 0.1098], ["Ga", 0.8333, 0.1667, 0.1098], ["N", 0.1667, 0.6667, 0.1233], ["N", 0.3333, 1.0, 0.1233], ["N", 0.1667, 0.1667, 0.1233], ["N", 0.3333, 0.5, 0.1233], ["N", 0.5, 0.8333, 0.1233], ["N", 0.5, 0.3333, 0.1233], ["N", 0.6667, 0.6667, 0.1233], ["N", 0.8333, 1.0, 0.1233], ["N", 0.6667, 0.1667, 0.1233], ["N", 0.8333, 0.5, 0.1233], ["N", 0.0, 0.8333, 0.1233], ["N", 1.0, 0.3333, 0.1233], ["Ga", 0.1667, 0.6667, 0.1646], ["Ga", 0.3333, 1.0, 0.1646], ["Ga", 0.1667, 0.1667, 0.1646], ["Ga", 0.3333, 0.5, 0.1646], ["Ga", 0.5, 0.8333, 0.1646], ["Ga", 0.5, 0.3333, 0.1646], ["Ga", 0.6667, 0.6667, 0.1646], ["Ga", 0.8333, 1.0, 0.1646], ["Ga", 0.6667, 0.1667, 0.1646], ["Ga", 0.8333, 0.5, 0.1646], ["Ga", 0.0, 0.8333, 0.1646], ["Ga", 1.0, 0.3333, 0.1646], ["N", 0.0, 0.5, 0.1782], ["N", 0.1667, 0.8333, 0.1782], ["N", 0.0, 0.0, 0.1782], ["N", 0.1667, 0.3333, 0.1782], ["N", 0.3333, 0.6667, 0.1782], ["N", 0.3333, 0.1667, 0.1782], ["N", 0.5, 0.5, 0.1782], ["N", 0.6667, 0.8333, 0.1782], ["N", 0.5, 0.0, 0.1782], ["N", 0.6667, 0.3333, 0.1782], ["N", 0.8333, 0.6667, 0.1782], ["N", 0.8333, 0.1667, 0.1782], ["Ga", 0.0, 0.5, 0.2195], ["Ga", 0.1667, 0.8333, 0.2195], ["Ga", 0.0, 0.0, 0.2195], ["Ga", 0.1667, 0.3333, 0.2195], ["Ga", 0.3333, 0.6667, 0.2195], ["Ga", 0.3333, 0.1667, 0.2195], ["Ga", 0.5, 0.5, 0.2195], ["Ga", 0.6667, 0.8333, 0.2195], ["Ga", 0.5, 0.0, 0.2195], ["Ga", 0.6667, 0.3333, 0.2195], ["Ga", 0.8333, 0.6667, 0.2195], ["Ga", 0.8333, 0.1667, 0.2195], ["N", 0.1667, 0.6667, 0.2331], ["N", 0.3333, 1.0, 0.2331], ["N", 0.1667, 0.1667, 0.2331], ["N", 0.3333, 0.5, 0.2331], ["N", 0.5, 0.8333, 0.2331], ["N", 0.5, 0.3333, 0.2331], ["N", 0.6667, 0.6667, 0.2331], ["N", 0.8333, 1.0, 0.2331], ["N", 0.6667, 0.1667, 0.2331], ["N", 0.8333, 0.5, 0.2331], ["N", 0.0, 0.8333, 0.2331], ["N", 1.0, 0.3333, 0.2331], ["H", 0.3333, 1.0, 0.2546], ["H", 0.1667, 0.1667, 0.2546], ["H", 0.3333, 0.5, 0.2546], ["H", 0.5, 0.8333, 0.2546], ["H", 0.6667, 0.6667, 0.2546], ["H", 0.6667, 0.1667, 0.2546], ["H", 0.8333, 0.5, 0.2546], ["H", 0.0, 0.8333, 0.2546], ["H", 1.0, 0.3333, 0.2546], ["Ti", 0.6035, 0.7165, 0.7112], ["O", 0.5268, 0.2044, 0.8069], ["Ga", 0.4195, 0.9156, 0.7626], ["O", 0.7948, 0.1919, 0.7261], ["Ga", 0.6543, 0.2433, 0.777], ["Ga", 0.2065, 0.6085, 0.6538], ["O", 0.6182, 0.2062, 0.684], ["O", 0.3716, 0.5912, 0.7176], ["O", 0.0321, 0.8459, 0.6835], ["O", 0.6692, 0.5105, 0.6821], ["O", 0.882, 0.9921, 0.7476], ["O", 0.6882, 0.0422, 0.9138], ["O", 0.5039, 0.7562, 0.8147], ["Ga", 0.966, 0.8218, 0.6474], ["O", 0.7305, 0.7132, 0.8148], ["O", 0.0849, 0.3256, 0.7284], ["Ga", 0.4133, 0.4108, 0.8861], ["O", 0.3022, 0.2999, 0.688], ["O", 0.2651, 0.5162, 0.8162], ["Ga", 0.6591, 0.2704, 0.8354], ["O", 0.1045, 0.5751, 0.7273], ["Ga", 0.9545, 0.6031, 0.9359], ["O", 0.6031, 0.0593, 0.7656], ["Ga", 0.7598, 0.1559, 0.6872], ["O", 0.2987, 0.9437, 0.7846], ["Ga", 0.8979, 0.2024, 0.8191], ["O", 0.3552, 0.7242, 0.7639], ["O", 0.8937, 0.3602, 0.6793], ["Ti", 0.3408, 0.989, 0.9405], ["O", 0.1687, 0.2807, 0.8543], ["O", 0.0286, 0.5407, 0.9612], ["O", 0.9155, 0.8656, 0.9117], ["Ti", 0.253, 0.6791, 0.8988], ["O", 0.9827, 0.1785, 0.9087], ["O", 0.2623, 0.0119, 0.9071], ["O", 0.2699, 0.1933, 0.8165], ["O", 0.1991, 0.8734, 0.9623], ["O", 0.0878, 0.7198, 0.9074], ["O", 0.8597, 0.6918, 0.9587], ["O", 0.9551, 0.7557, 0.7438], ["O", 0.4756, 0.478, 0.6321], ["O", 0.1421, 0.0224, 0.7282], ["O", 0.7881, 0.2786, 0.8079], ["Ga", 0.6653, 0.1532, 0.9406], ["Ga", 0.5141, 0.3194, 0.9416], ["O", 0.4576, 0.4468, 0.96], ["O", 0.785, 0.8124, 0.7017], ["Ga", 0.2112, 0.8819, 0.6734], ["O", 0.0449, 0.9592, 0.8658], ["O", 0.2626, 0.7491, 0.6813], ["Ga", 0.7294, 0.5038, 0.8902], ["O", 0.3668, 0.6514, 0.9645], ["Ga", 0.7984, 0.5769, 0.7415], ["Ga", 0.3224, 0.4832, 0.9418], ["Ga", 0.3166, 0.3152, 0.6484], ["O", 0.4785, 0.5412, 0.8563], ["Ga", 0.4997, 0.1524, 0.6519], ["Ti", 0.0886, 0.3175, 0.8848], ["O", 0.6648, 0.8244, 0.9576], ["Ga", 0.5267, 0.8424, 0.6503], ["O", 0.7678, 0.6737, 0.8731], ["Ga", 0.7333, 0.0216, 0.7424], ["O", 0.8975, 0.2215, 0.8582], ["O", 0.0769, 0.965, 0.7874], ["O", 0.6305, 0.5891, 0.7379], ["O", 0.3726, 0.8515, 0.9208], ["Ga", 0.2101, 0.1286, 0.8539], ["Ga", 0.9555, 0.8928, 0.7184], ["Ga", 0.0864, 0.8799, 0.8975], ["Ga", 0.9604, 0.3846, 0.7191], ["O", 0.3429, 0.0609, 0.6813], ["O", 0.5883, 0.8531, 0.7301], ["Ga", 0.4316, 0.1088, 0.8812], ["O", 0.8277, 0.4555, 0.7206], ["O", 0.8588, 0.1795, 0.6285], ["Ga", 0.6302, 0.595, 0.6543], ["Ga", 0.51, 0.4165, 0.7557], ["O", 0.3635, 0.699, 0.6315], ["Ga", 0.9893, 0.1852, 0.9467], ["O", 0.6779, 0.4189, 0.7685], ["O", 0.9642, 0.9749, 0.6323], ["O", 0.8157, 0.0182, 0.8042], ["O", 0.7328, 0.9202, 0.8605], ["O", 0.8321, 0.1835, 0.9618], ["O", 0.3657, 0.1587, 0.9608], ["Ga", 0.6951, 0.8542, 0.8213], ["Ga", 0.0106, 0.3154, 0.6528], ["O", 0.1738, 0.454, 0.6735], ["Ga", 0.8531, 0.8671, 0.8753], ["O", 0.3072, 0.0155, 0.8494], ["O", 0.4832, 0.9887, 0.6338], ["Ga", 0.2356, 0.4103, 0.7061], ["O", 0.2846, 0.8699, 0.7339], ["O", 0.8029, 0.6735, 0.633], ["O", 0.0513, 0.4958, 0.6315], ["O", 0.5148, 0.9942, 0.9618], ["O", 0.6602, 0.3111, 0.9608], ["O", 0.0505, 0.2351, 0.7967], ["Ga", 0.6577, 0.5832, 0.8412], ["Ga", 0.7417, 0.3983, 0.6839], ["Ga", 0.978, 0.0481, 0.7809], ["O", 0.6432, 0.3111, 0.6335], ["O", 0.3242, 0.7282, 0.8646], ["O", 0.6045, 0.1361, 0.8632], ["O", 0.4183, 0.2463, 0.7399], ["O", 0.3975, 0.4522, 0.7807], ["O", 0.681, 0.4321, 0.8518], ["Ga", 0.2363, 0.3364, 0.8093], ["O", 0.1335, 0.8273, 0.6347], ["Ga", 0.3877, 0.6369, 0.8436], ["O", 0.9728, 0.0163, 0.9619], ["Ga", 0.7369, 0.0868, 0.8776], ["Ti", 0.2745, 0.695, 0.7229], ["Ga", 0.8277, 0.0162, 0.6484], ["Ga", 0.3391, 0.0722, 0.8118], ["Ga", 0.4899, 0.801, 0.9403], ["O", 0.2619, 0.3664, 0.9083], ["O", 0.1545, 0.3366, 0.9613], ["O", 0.6764, 0.8617, 0.6282], ["O", 0.9316, 0.1479, 0.6765], ["Ga", 0.1451, 0.9042, 0.7581], ["O", 0.5488, 0.6897, 0.6727], ["O", 0.6654, 0.9749, 0.6736], ["Ga", 0.3933, 0.617, 0.786], ["O", 0.562, 0.4434, 0.9096], ["O", 0.5171, 0.1645, 0.9183], ["O", 0.8321, 0.4668, 0.9127], ["Ga", 0.8382, 0.8423, 0.9465], ["O", 0.3956, 0.6388, 0.9139], ["O", 0.3485, 0.1787, 0.6327], ["O", 0.1614, 0.3033, 0.6308], ["O", 0.3818, 0.2439, 0.8727], ["Ga", 0.3069, 0.1558, 0.71], ["O", 0.1216, 0.4921, 0.8929]]}, "definitions": "The barrier for holes is the channel's valence edge less the insulator's, and that for electrons is the insulator's conduction edge less the channel's. By our own rule, the glass's valence edge passes over one filled level for every 20 anions, which in oxides usually puts it 0.2 to 0.7 eV under the highest, and with nitrogen can put it further. Its conduction edge passes over up to as many empty levels that are spread over fewer than ten atoms.", "run_times": ["r²SCAN and HSE06 on the channel's crystal (4 atoms): 11 s on 16 vCPUs (Intel Xeon).", "melt, quench and vibrations of the glass with PET-MAD, 6 runs (120 atoms): 1,070 to 3,274 s each on 4 vCPUs (AMD EPYC, Intel Xeon).", "r²SCAN relaxation of the glass in the DFT code, 6 runs (120 atoms): 166 to 704 s each on 16 vCPUs (AMD EPYC, Intel Xeon).", "levels of the glass in the DFT code, once with HSE06 and twice with dielectric-dependent PBE0, 6 runs (120 atoms): 421 to 1,448 s each on 16 vCPUs (AMD EPYC, Intel Xeon).", "melt and quench of the insulator on the channel with PET-MAD, 10 runs (302 atoms): 1,034 to 2,246 s each on 16 vCPUs (AMD EPYC, Intel Xeon).", "r²SCAN relaxation of the stack in the DFT code, 10 runs (392 atoms): 393 to 723 s each on 16 vCPUs (AMD EPYC, Intel Xeon)."]}